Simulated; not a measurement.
{"formula": "Sc2VFe5B2", "space_group": "P4/mbm", "property": "Bader charges", "method": {"name": "r²SCAN, with Bader's analysis of the density", "program": "our DFT code", "known_error": "In our tests on over 100 crystals, our DFT code's and VASP's mean charges of an element differed by 0.01 e in the median, and by about 0.3 e at most, in perchlorates, where our DFT code's match a calculation with all the electrons."}, "notes": ["Sites are numbered by element in the order of the structure's list, and are given only where an element's atoms differ by 0.05 e or more.", "A Bader charge is not an oxidation state: in a salt it's usually smaller, and in an alloy it also counts how the atoms share the space.", "Our own script averages the atoms' charges, and gives any maximum of the density on a bond between two like atoms of a non-metal or metalloid to those atoms.", "Electrons between the atoms, as in an electride, count as an atom's unless the density has a maximum there.", "The remaining notes are on the crystal's structure and ground state.", "r²SCAN puts the magnetic metals Cr, Fe and Co too low in energy beside many of their compounds, so one that has been made can seem unstable, most of all where that element is among its competing phases.", "r²SCAN can give a metal moments that are too large, or that the real one lacks, and can choose the wrong order."], "caution": "The crystal's structure or ground state is in some doubt; see the notes after the results.", "values": {"mean_charges_e": {"Sc": 1.5, "V": 0.72, "Fe": -0.37, "B": -0.94}, "charges_of_unlike_sites_e": {"Fe1": -0.21, "Fe2": -0.41}, "mean_basin_volumes_Å3": {"Sc": 9.8, "V": 11.3, "Fe": 13.6, "B": 10.0}}, "structure": {"cell": {"a": 8.876, "c": 3.018}, "sites": [["Sc", "4g", 0.1697, 0.6697, 0], ["V", "2a", 0, 0, 0], ["Fe", "2c", 0, 0.5, 0.5], ["Fe", "8j", 0.0674, 0.2156, 0.5], ["B", "4g", 0.3802, 0.8802, 0]], "relaxed_in": "r²SCAN", "starting_structure": "a calculated one from the Alexandria database"}, "ground_state": {"method": "r²SCAN", "program": "our DFT code", "energy_above_hull_meV_per_atom": 208, "magnetic_order": "antiferromagnetic", "kind_of_order_is_decided_in_this_method": false}, "notes_on_the_results": {"notes": ["The remaining notes are on the crystal's structure and ground state.", "The magnetic order is undecided, since the lowest states are too close to rank with confidence.", "In its magnetic order, a distortion strains the crystal by up to 0.4% and shifts atoms by up to 0.02 Å, which is averaged out in the structure that is given."]}, "run_times": {"this_property": ["Our DFT code, r²SCAN single point with Bader charges (20 atoms, 352 k-points, spin-polarised): 2.6 min on 16 vCPUs (Intel Xeon)."]}}